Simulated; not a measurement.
{"series": "SiOC(CF3)(CHC(CF3)(O))* → hfac* + Si* (hfac is hexafluoroacetylacetonate, C5HO2F6), on the clean faces of conductors", "what_changes": "the face", "about": "These values are gathered from the members' own records, and the series may have further members that aren't given here. A pair of members is compared in the methods that have both. The methods disagree on it if two put it in opposite orders, each by more than any stated margin, and it's otherwise too close to tell if one is within that margin. Signs are counted likewise. A percentage is null where the mean size is within the margin. Agreement between methods doesn't show that they're right.", "quantities": [{"quantity": "the reaction's energy, in eV", "methods_and_checks": ["Plane-wave PAW DFT. rev-vdW-DF2 made the structures and vibrations, from starts that learned potentials proposed, and r²SCAN+rVV10, optB88-vdW and RPBE are single points on those structures. optB88-vdW is close kin to rev-vdW-DF2, so their agreement shows little, and RPBE has no dispersion, so it binds large fragments too weakly. A star marks what is adsorbed. Each fragment is alone in its cell on a clean face, where a film that grows is crowded and rough. Energies are electronic, with no zero-point energy unless they say so. Against 9 binding energies of H, O and small molecules on Ru, Rh and Ir, derived from measurements, the mean absolute error was 0.33 eV (29% of the mean size) in rev-vdW-DF2, 0.49 (43%) in r²SCAN+rVV10, 0.33 (29%) in optB88-vdW and 0.29 (25%) in RPBE. In rev-vdW-DF2, all of them were too strong. RPBE's error is mostly that of NH₃ and two alkanes, which it binds too weakly or not at all. In rev-vdW-DF2, 7 differences between them of over 0.2 eV (0.61 on average) were 25% off, and 100% had the right sign. So rev-vdW-DF2 missed our pass mark (0.2 eV and 25%, with differences under 50% off and 85% right in sign). Trends between faces are barely tested. No measured case had a halogen, a precursor or a large ligand, or was on Mo or a compound."], "members": [{"member": "Cu(111)", "rev-vdW-DF2": 0.4, "r²SCAN+rVV10": 0.48, "optB88-vdW": 0.36, "RPBE": -0.01}, {"member": "Ir(100)", "rev-vdW-DF2": -0.55, "r²SCAN+rVV10": -0.63, "optB88-vdW": -0.52, "RPBE": -0.25}, {"member": "Ir(111)", "rev-vdW-DF2": 0.33, "r²SCAN+rVV10": 0.37, "optB88-vdW": 0.37, "RPBE": 0.4}, {"member": "Ir(211)", "rev-vdW-DF2": 0.31, "r²SCAN+rVV10": 0.45, "optB88-vdW": 0.32, "RPBE": -0.09}, {"member": "Rh(100)", "rev-vdW-DF2": -0.38, "r²SCAN+rVV10": -0.44, "optB88-vdW": -0.29, "RPBE": -0.13}, {"member": "Rh(111)", "rev-vdW-DF2": 0.31, "r²SCAN+rVV10": 0.3, "optB88-vdW": 0.31, "RPBE": 0.35}, {"member": "Rh(211)", "rev-vdW-DF2": 0.31, "r²SCAN+rVV10": 0.3, "optB88-vdW": 0.35, "RPBE": 0.58}, {"member": "Ru(0001)", "rev-vdW-DF2": -0.02, "r²SCAN+rVV10": -0.05, "optB88-vdW": 0.0, "RPBE": 0.01}], "agreement": {"margin": 0.05, "all methods but RPBE": {"on_each_member's_sign": {"agree": 7, "disagree": 0, "too_close_to_tell": 1}, "on_each_pair's_order": {"agree": 18, "disagree": 0, "too_close_to_tell": 10}}, "all methods": {"on_each_member's_sign": {"agree": 5, "disagree": 1, "too_close_to_tell": 2}, "on_each_pair's_order": {"agree": 15, "disagree": 8, "too_close_to_tell": 5}}, "r²SCAN+rVV10 against rev-vdW-DF2": {"on_each_member's_sign": {"agree": 7, "disagree": 0, "too_close_to_tell": 1}, "on_each_pair's_order": {"agree": 21, "disagree": 0, "too_close_to_tell": 7}, "mean_difference": 0.00875, "mean_absolute_difference_as_percent_of_the_mean_size": 17.2, "mean_absolute_difference_in_changes_between_members_as_percent_of_their_mean_size": 21.9}, "optB88-vdW against rev-vdW-DF2": {"on_each_member's_sign": {"agree": 7, "disagree": 0, "too_close_to_tell": 1}, "on_each_pair's_order": {"agree": 18, "disagree": 0, "too_close_to_tell": 10}, "mean_difference": 0.0237, "mean_absolute_difference_as_percent_of_the_mean_size": 10.3, "mean_absolute_difference_in_changes_between_members_as_percent_of_their_mean_size": 10.8}, "RPBE against rev-vdW-DF2": {"on_each_member's_sign": {"agree": 5, "disagree": 1, "too_close_to_tell": 2}, "on_each_pair's_order": {"agree": 16, "disagree": 4, "too_close_to_tell": 8}, "mean_difference": 0.0187, "mean_absolute_difference_as_percent_of_the_mean_size": 67.8, "mean_absolute_difference_in_changes_between_members_as_percent_of_their_mean_size": 80.5}}}, {"quantity": "the barrier, as the rise from the reactants to the highest of them, the top and the products, in eV", "methods_and_checks": ["Plane-wave PAW DFT. rev-vdW-DF2 made the structures and vibrations, from starts that learned potentials proposed, and r²SCAN+rVV10, optB88-vdW and RPBE are single points on those structures. optB88-vdW is close kin to rev-vdW-DF2, so their agreement shows little, and RPBE has no dispersion, so it binds large fragments too weakly. A star marks what is adsorbed. Each fragment is alone in its cell on a clean face, where a film that grows is crowded and rough. Energies are electronic, with no zero-point energy unless they say so. Against 15 barriers of small molecules on Ru, Rh, Ir and NiAl, derived from measurements (three are those of functionals that match molecular beams, one of them RPBE), the mean absolute error was 0.41 eV (46% of the mean size) in rev-vdW-DF2, 0.50 (55%) in r²SCAN+rVV10, 0.35 (39%) in optB88-vdW and 0.16 (18%) in RPBE. On average rev-vdW-DF2 put the 7 from the gas 0.56 eV (77%) too low, the 5 splittings on the surface 0.29 eV (31%) too low and the 3 recombinations 0.28 eV (22%) too high. In rev-vdW-DF2, 29 differences between them of over 0.2 eV (0.87 on average) were 58% off, and 86% had the right sign. So rev-vdW-DF2 missed our pass mark (0.2 eV and 25%, with differences under 50% off and 85% right in sign). RPBE met it. Trends between faces are barely tested. No measured case had a halogen, a precursor or a large ligand, or was on Mo or a silicide."], "members": [{"member": "Cu(111)", "note": "On the lowest proposed path DFT couldn't converge this step's saddle, so the barrier is only an estimate, which may be too high or too low.", "rev-vdW-DF2": 0.41, "r²SCAN+rVV10": 0.69, "optB88-vdW": 0.36, "RPBE": 0.0}, {"member": "Ir(100)", "rev-vdW-DF2": 0.43, "r²SCAN+rVV10": 0.49, "optB88-vdW": 0.4, "RPBE": 0.75}, {"member": "Ir(111)", "rev-vdW-DF2": 0.66, "r²SCAN+rVV10": 0.93, "optB88-vdW": 0.65, "RPBE": 0.59}, {"member": "Ir(211)", "rev-vdW-DF2": 1.22, "r²SCAN+rVV10": 1.44, "optB88-vdW": 1.19, "RPBE": 0.94}, {"member": "Rh(100)", "rev-vdW-DF2": 0.48, "r²SCAN+rVV10": 0.58, "optB88-vdW": 0.52, "RPBE": 0.71}, {"member": "Rh(111)", "rev-vdW-DF2": 0.68, "r²SCAN+rVV10": 0.8, "optB88-vdW": 0.66, "RPBE": 0.78}, {"member": "Rh(211)", "rev-vdW-DF2": 1.13, "r²SCAN+rVV10": 1.19, "optB88-vdW": 1.16, "RPBE": 1.46}, {"member": "Ru(0001)", "rev-vdW-DF2": 0.47, "r²SCAN+rVV10": 0.59, "optB88-vdW": 0.45, "RPBE": 0.53}], "agreement": {"margin": 0.05, "all methods but RPBE": {"on_each_member's_sign": {"agree": 8, "disagree": 0}, "on_each_pair's_order": {"agree": 20, "disagree": 2, "too_close_to_tell": 6}}, "all methods": {"on_each_member's_sign": {"agree": 7, "disagree": 0, "too_close_to_tell": 1}, "on_each_pair's_order": {"agree": 17, "disagree": 8, "too_close_to_tell": 3}}, "r²SCAN+rVV10 against rev-vdW-DF2": {"on_each_member's_sign": {"agree": 8, "disagree": 0}, "on_each_pair's_order": {"agree": 21, "disagree": 2, "too_close_to_tell": 5}, "mean_difference": 0.154, "mean_absolute_difference_as_percent_of_the_mean_size": 22.4, "mean_absolute_difference_in_changes_between_members_as_percent_of_their_mean_size": 29.6}, "optB88-vdW against rev-vdW-DF2": {"on_each_member's_sign": {"agree": 8, "disagree": 0}, "on_each_pair's_order": {"agree": 22, "disagree": 0, "too_close_to_tell": 6}, "mean_difference": -0.0112, "mean_absolute_difference_as_percent_of_the_mean_size": 4.2, "mean_absolute_difference_in_changes_between_members_as_percent_of_their_mean_size": 9.9}, "RPBE against rev-vdW-DF2": {"on_each_member's_sign": {"agree": 7, "disagree": 0, "too_close_to_tell": 1}, "on_each_pair's_order": {"agree": 19, "disagree": 3, "too_close_to_tell": 6}, "mean_difference": 0.035, "mean_absolute_difference_as_percent_of_the_mean_size": 32.8, "mean_absolute_difference_in_changes_between_members_as_percent_of_their_mean_size": 91.4}}}]}